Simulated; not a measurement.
{"formula": "Rb2SeBr6", "space_group": "Fm-3m", "property": "effective masses", "method": {"name": "r²SCAN+rVV10 without spin–orbit coupling or phonons, as the bare bands' conductivity masses, averaged over each edge's carriers at 300 K", "program": "The DFT code and BoltzTraP2 26.3.1", "known_error": "In our tests against HSE06 with spin–orbit coupling, r²SCAN's mean masses were 8% off for the electrons of 12 semiconductors and 13% off for the holes of nine, which were mostly too light."}, "notes": ["The distance to the next band is the least at one k-point, among the states within 0.1 eV of the edge.", "Spin–orbit coupling splits a degenerate valence top, and in our tests on nine cubic crystals made the holes' density-of-states mass 1.8 times lighter.", "The remaining notes are on the crystal's structure and ground state.", "The gap of a halide in r²SCAN+rVV10 is typically 25 to 35% too narrow, by our tests."], "caution": "Some of these results are doubtful; see the notes after them.", "structure": {"cell": {"a": 10.466}, "sites": [["Rb", "8c", 0.25, 0.25, 0.25], ["Se", "4a", 0, 0, 0], ["Br", "24e", 0.2464, 0, 0]], "relaxed_in": "r²SCAN+rVV10", "starting_structure": "a calculated one from the Alexandria database"}, "values": {"electron_mass_mₑ": 0.37, "electron_density_of_states_mass_mₑ": 0.91, "effective_density_of_conduction_states_at_300_K_per_cm3": 2.2e+19, "conduction_bottom_at": "L", "distance_to_the_next_conduction_band_eV": 1.26, "hole_mass_mₑ": 1.5, "hole_density_of_states_mass_mₑ": 6.1, "effective_density_of_valence_states_at_300_K_per_cm3": 3.8e+20, "valence_top_at": "Γ", "distance_to_the_next_valence_band_eV": 0.0}, "ground_state": {"method": "r²SCAN+rVV10", "program": "dft", "energy_above_hull_meV_per_atom": 0, "magnetic_order": "none"}, "notes_on_the_results": {"notes": ["Three bands meet at the valence top, to within 5 meV.", "HSE06 puts the valence top at W, so the holes' masses may differ from these."]}, "run_times": {"this_property": ["r²SCAN+rVV10 single point with band energies, 2 runs (9 atoms, 3×3×3 k-mesh): 12 s (bands at 16 k-points) and 22 s (bands at 56 k-points) on 4 vCPUs (Intel Xeon).", "r²SCAN+rVV10 single point with band energies, 4 runs (9 atoms, 3×3×3 k-mesh): from 6 s (bands at 96 k-points) to 19 s (bands at 244 k-points) on 16 vCPUs (Intel Xeon), summing to 52 s.", "BoltzTraP2, band interpolation and Boltzmann transport (9 atoms, 5 bands, 372 irreducible k-points): 9 s on 4 vCPUs (Intel Xeon).", "Together these used 17 vCPU-minutes."]}}